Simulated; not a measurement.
{"formula": "Lu2CoGa3", "space_group": "P-3m1", "property": "magnetic moments under pressure", "method": {"name": "r²SCAN, from cells of slightly less and more volume with the shape and atoms relaxed, at 0 K", "program": "dft", "known_error": "In our tests of r²SCAN on three strongly magnetic metals, the net moment's fall with pressure was within 12% of the measured one in two of them, but three times too small in YFe₂, and in 29 crystals whose d ln m/d ln V was 1 or more, another meta-GGA found no magnetic order in half, and typically differed by a factor of two in the rest."}, "notes": ["The remaining notes are on the crystal's structure and ground state.", "A real form can lie above another if it is made at high pressure or temperature. DFT can also misrank two forms, as r²SCAN puts rutile above anatase, and hcp Co above bcc.", "r²SCAN puts the magnetic metals Cr, Fe and Co too low in energy beside many of their compounds, so one that has been made can seem unstable, most of all where that element is among its competing phases.", "r²SCAN can give a metal moments that are too large, or that the real one lacks, and can choose the wrong order."], "caution": "The crystal's structure or ground state is in some doubt; see the notes after the results.", "structure": {"cell": {"a": 8.627, "c": 6.695}, "sites": [["Lu", "2c", 0, 0, 0.248], ["Lu", "6i", 0.4715, 0.5285, 0.2483], ["Co", "2d", "1/3", "2/3", 0.6006], ["Co", "2d", "1/3", "2/3", 0.9591], ["Ga", "6i", 0.1703, 0.8297, 0.5464], ["Ga", "6i", 0.1719, 0.8281, 0.9505]], "relaxed_in": "r²SCAN", "starting_structure": "a measured one from the Crystallography Open Database"}, "values": {"log_moment_slope_with_log_volume": 1.5, "hydrostatic_bulk_modulus_GPa": 95.1}, "ground_state": {"method": "r²SCAN", "program": "dft", "energy_above_hull_meV_per_atom": 15, "magnetic_order": "antiferromagnetic"}, "notes_on_the_results": {"notes": ["With 2% less and more volume (steps of 0.02 in ln V), and the shape and atoms relaxed, in the same magnetic order, the pressure changes by +1.99 and −1.82 GPa, which is a bulk modulus of 95.1 GPa. Each 1% of volume changes a by 0.30% and c by 0.39%.", "The integral of the spin density's size, which is 0.29 μB per atom, changes by −3.06% when squeezed and by +2.95% when stretched, so d ln m/d ln V is 1.50.", "The remaining notes are on the crystal's structure and ground state.", "The crystal's relaxation began in space group P6_3/mmc with 24 atoms in the primitive cell, and didn't keep that symmetry.", "Started from a learned potential's guess instead, DFT relaxes the crystal into another form, with space group P6_3/mmc and 18.15 Å³ per atom, which is 15 meV per atom lower.", "Another structure of this formula, a measured one (COD 1527419) in space group P6_3/mmc, lies 15 meV per atom below the crystal."]}, "run_times": {"this_property": ["r²SCAN relaxation in a fixed cell, 7 runs (48 atoms, 135 k-points, spin-polarised): from 9.3 min (1 step) to 18 min (5 steps) on 16 vCPUs (Intel Xeon), summing to 1.7 h."]}}